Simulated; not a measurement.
{"formula": "GeSe2", "space_group": "I-42d", "property": "point defect", "of": {"defect": "Ga on Ge's site"}, "method": {"name": "r²SCAN+rVV10 supercell at one k-point, searched from several starting structures in PBEsol, corrected for its size, and set against HSE06's band edges, with the energies of the states that are stable or nearly so from a larger supercell of 96 atoms", "program": "VASP 6.6.1, with our DFT code for the band edges and the permittivity, and pydefect 0.10.1 for the correction", "known_error": "Twenty-four acceptors' levels were 0.26 eV from measured ones on average, and mostly too deep, and localised holes were up to 0.8 eV too deep; formation energies were 0.5 eV off for Schottky and Frenkel pairs, nearly all in halides, and a like calculation of neutral oxygen vacancies was 0.8 eV off; those tests had no larger supercell, with which 21 acceptors' error fell from 0.22 to 0.16 eV."}, "notes": ["Charges from +1 to −1 were calculated, in a supercell of 48 atoms whose images lie 11.6 Å apart. There, at one mean-value k-point, away from Γ, VASP relaxed ten defect structures with PBEsol, and then, with r²SCAN+rVV10, the best at each charge that the defect held. A relaxation stops, often at its first step in the second functional, once it is predicted to gain under 4 meV more in the first or 8 meV in the second, and that gain is counted. One that runs out of steps may have up to 50 meV left. The size correction (after Kumagai and Oba) uses a static permittivity of 9.4 to 10.5 by axis.", "The remaining notes are on the crystal's structure and ground state.", "The gap in r²SCAN+rVV10 is typically 20 to 30% too narrow, by our tests."], "caution": "Some of these results are doubtful; see the notes after them.", "structure": {"cell": {"a": 5.796, "c": 9.631}, "sites": [["Ge", "4a", 0, 0, 0], ["Se", "8d", 0.2475, 0.25, 0.125]], "relaxed_in": "r²SCAN+rVV10", "starting_structure": "a calculated one from the Materials Project"}, "values": {"host_band_gap_eV": 2.37, "stable_charges": [1, 0, -1], "transition_levels": [{"charges": "+1/0", "above_valence_band_eV": null, "below_conduction_band_eV": null}, {"charges": "0/-1", "above_valence_band_eV": 0.41, "below_conduction_band_eV": 1.96, "kind": "hole localised at the defect"}], "formation_energy_with_fermi_level_at_valence_band_top_eV": {"+1": 0.84, "0": 0.85, "-1": 1.26}, "formation_energy_with_fermi_level_in_mid_gap_eV": 0.08, "growth_for_these_energies": {"favours_the_defect": "most", "chemical_potentials_from_elements_at_0_K_eV": {"Ga": -1.74, "Ge": -0.9}, "in_equilibrium_with": ["elemental Se", "solid Ga₂Se₃ from the Materials Project"]}, "unpaired_electrons": {"+1": 0, "0": 1, "-1": 0}}, "ground_state": {"method": "r²SCAN+rVV10", "program": "our DFT code", "energy_above_hull_meV_per_atom": 0, "magnetic_order": "none"}, "notes_on_the_results": {"notes": ["Aligned by the mean electrostatic potential, HSE06's valence-band top lies 0.26 eV below r²SCAN+rVV10's, and its conduction-band bottom 0.30 eV above r²SCAN+rVV10's, whose gap is 1.80 eV with the supercell's settings. Unless it is said below, a deep level stays put while those edges move, so its depth changes by that edge's shift.", "With r²SCAN+rVV10, VASP also relaxed the states that are stable or nearly so in a larger supercell, of 96 atoms whose images lie 15.1 Å apart, and corrected them likewise. That changed their energies by −0.20 eV at +1, +0.05 eV at 0, −0.02 eV at 0 with the hole trapped and 0.00 eV at −1. The results include those changes, while the structures, the relaxation that follows a capture and any other state's energy are the first cell's. Counting from the valence-band top, the first cell alone gave (0/−1) at 0.40 eV.", "The level (+1/0) isn't settled, since if the localised hole comes out too deep, it comes out too near the valence band. The crossing (+1/−1) doesn't depend on that, and lies 0.21 eV above the valence-band top. At the level (0/−1) the hole is localised on a pair of Se that were 4.16 Å apart. Its energy is taken from the orbital that it empties, in the distorted cell with that orbital filled, since r²SCAN would spread it out, and moves with the valence-band top from r²SCAN to HSE06.", "At a charge of −1, it has 4 Se at 2.40 Å, where Ge had 4 Se at 2.37 Å. At a charge of +1, it has 4 Se at 2.30 to 2.54 Å, where Ge had 4 Se at 2.37 Å, and lies 0.8 Å off the site, and 2 Se atoms have moved 0.8 to 0.9 Å off their sites. At a charge of 0 the defect has the localised hole. It is shared by two Se, which close from 4.16 to 3.93 Å and hold 38% and 20% of its orbital.", "The following capture's numbers are only for information, and aren't settled, since the carrier is loosely trapped, and in GaN such a one's emission came out 0.8 eV too low. At a charge of 0 the defect can capture an electron from the conduction-band bottom, which frees 1.96 eV. The atoms then move, by 3.8 amu^½ Å in mass-weighted distance, and give 0.24 eV to phonons, so the emission peaks at 1.71 eV. Of that relaxation, 0.07 eV is the correction for the cell's size, mostly for the ions' polarisation beyond it. The motion and its forces are only those within the cell. By the forces that set off that motion, the phonons' mean energy is 22 meV, and so the Huang–Rhys factor is 11. That makes the band 0.17 eV wide at half its height in the cold, and 0.27 eV at 300 K. The two states' parabolas cross 3.0 eV up, which is the classical barrier to capture without light. Any error in HSE06's gap passes into these energies.", "These numbers aren't settled, and are only for information. Counted from the valence-band top, the runs put the level (+1/0) at 0.01 eV.", "With the Fermi level less than 1.11 eV below the conduction-band bottom its energy is below zero, so it would form until it had pushed the Fermi level back.", "In GaN, two holes that spread as far over their neighbours as this one still came out about 0.2 eV too deep in the larger supercell. The charge 0 is stable by only 0.20 eV, which is within this method's error, so it may not be stable at all. This Ga has no valence electron left to give once the defect's charge is −1, so at +1 the further holes are on the host's atoms, some of which may have formed a new bond. Only the nearest neighbours are listed, so longer bonds may be left out."]}, "run_times": {"this_property": ["Our DFT code, r²SCAN single point, 2 runs (6 atoms): 5 s (75 k-points) and 11 s (245 k-points) on 4 vCPUs (Intel Xeon 6975P-C).", "Our DFT code, r²SCAN single point with band energies, 3 runs (6 atoms): from 4 s (5×5×5 k-mesh, bands at 4 k-points) to 8 s (75 k-points, bands at 29 k-points) on 4 vCPUs, summing to 18 s.", "Our DFT code, HSE06 single point with band energies (6 atoms, 75 k-points, bands at 8 k-points): 40 s on 16 vCPUs (AMD EPYC).", "Our DFT code, r²SCAN DFPT Γ-point phonons, permittivity and Born charges with their ground state (6 atoms, 5×5×5 k-mesh, 5×5×5 k-mesh for the density and further k-points of its own for the field's response): 64 s on 4 vCPUs (Intel Xeon 6975P-C).", "pydefect, finite-size charge corrections, 15 runs: 2 to 3 s each on 4 vCPUs (AMD EPYC), summing to 35 s.", "Its runs, timed or not, include those on the perfect crystal, and any on an element, but not those behind its hull of competing phases."]}}